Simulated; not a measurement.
{"formula": "YAg2", "space_group": "I4/mmm", "property": "relaxed structure and ground state", "method": {"name": "LDA", "program": "dft", "in_general": "The crystal is relaxed with density functional theory in a plane-wave PAW code, using LDA, the local density approximation, with spin. DFT starts from a learned potential's guess (PET-MAD or PET-OMat) where that lies near the starting structure, and from the starting structure too where the guess goes far. A few collinear magnetic orders are tried wherever a moment survives, and the relaxation keeps the starting symmetry unless such an order lowers it. All this is at 0 K, for perfectly ordered crystals, without zero-point energy, spin–orbit coupling, a Hubbard U or long-range dispersion forces.", "caveats": ["Its PAW files were made for PBE, and in tests two programs' LDA formation energies typically differed by 0.01 eV per atom, and by 0.02 in oxides."]}, "values": {"volume_Å3_per_atom": 19.76, "density_g_per_cm3": 8.53, "formation_energy_eV_per_atom": -0.37, "band_gap_eV": 0.0, "magnetic_order": "none"}, "structure": {"cell": {"a": 3.631, "c": 8.992}, "sites": [["Y", "2a", 0, 0, 0], ["Ag", "4e", 0, 0, 0.3287]], "relaxed_in": "LDA", "starting_structure": "a calculated one from the Materials Project", "before_relaxation": {"space_group": "I4/mmm", "cell": {"a": 3.72, "c": 9.217}, "sites": [["Y", "2a", 0, 0, 0], ["Ag", "4e", 0, 0, 0.3293]]}}, "notes_on_the_results": {"notes": ["Relaxed YAg₂: space group I4/mmm, 3 atoms in the primitive cell, 19.76 Å³ per atom, 8.53 g/cm³", "Neighbours: Y has 10 Ag (2 at 2.96 and 8 at 2.99 Å) and 4 Y at 3.63 Å. Ag has 5 Ag (4 at 2.93 and 1 at 3.08 Å) and 5 Y (1 at 2.96 and 4 at 2.99 Å).", "Formation energy: −0.370 eV per atom, from hcp Y (space group P6_3/mmc) and fcc Ag (space group Fm-3m).", "Magnetism: no moments. No lower state came from starting with parallel spins.", "Band gap (LDA): none, so it is a metal. The density of states at the Fermi level, averaged over about 0.1 eV, is 0.40 per eV per atom."]}, "run_times": {"this_calculation": ["LDA single point, 4 runs (3 atoms): from 4 s (147 k-points, spin-polarised) to 4 s (512 k-points, spin-polarised, light settings) on 4 vCPUs (AMD EPYC), summing to 16 s.", "LDA relaxation, 2 runs (3 atoms): 6 s (576 k-points, 6 steps) and 13 s (3,888 k-points, 4 steps) on 4 vCPUs (AMD EPYC).", "LDA single point with band energies (3 atoms, 864 k-points, bands at 336 k-points): 7 s on 4 vCPUs (AMD EPYC).", "Together these used 2.8 vCPU-minutes."]}}